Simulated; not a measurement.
{"formula": "CaPdGa2Al", "space_group": "Imm2", "property": "optical response and colour of a metal", "method": {"name": "r²SCAN", "program": "dft", "known_error": "In our tests on 21 metals, its reflectance near 633 nm missed the measured one by 4 percentage points in the median, but by 19 to 28 in copper, TiN and AuAl₂, and in an earlier test by 38 in VN."}, "notes": ["The spectrum is that of independent particles, without local fields or spin–orbit coupling. The free electrons' damping isn't calculated, but taken as 0.1 eV. The transitions between bands are smeared by 0.1 eV, and their lifetimes, which would smooth peaks and dips, are left out.", "A reflectance is a flat surface's at normal incidence, and the colour is that of its mirror reflection in daylight. They and ε are means over polarisations. The film is free-standing and has that mean ε, and the sunlight is AM1.5G. The sphere is far smaller than the wavelength, and a value for a range is a mean over photon energy. The dip is the lowest clear local minimum from 390 to 750 nm, and its place is only rough.", "The lowest plasmon is taken as the first energy at which ε₁ rises through zero with an ε₂ under 2, or under 5 if that zero is sharp. The strongest peak of energy loss can lie far higher. Over 8 eV ε₁ often grazes zero, so the plasmon can be many eV wide, and another zero could have counted. Its energy hasn't been tested against measurement."], "values": {"unscreened_plasma_energy_of_free_electrons_eV": 6.05, "least_unscreened_plasma_energy_over_polarisations_eV": 5.85, "polarisation_of_plasmon_and_onset": "none, as they are those of the mean ε", "lowest_plasmon_eV": 13.39, "interband_onset_eV": null, "reflectance_percent": {"450 nm": 48, "550 nm": 66, "633 nm": 66, "650 nm": 65}, "permittivity_at_633_nm": {"ε1": -10, "ε2": 21}, "dip_in_reflectance": {"wavelength_nm": 440, "reflectance_percent": 48}, "interband_ε2": {"0.5 eV": 30, "0.75 eV": 29, "1 eV": 23, "1.25 eV": 26, "1.5 eV": 23, "2 eV": 20, "3 eV": 11, "5 eV": 5.7}, "plasmonic_quality_−ε1/ε2_at_633_nm": 0.49, "colour_CIELAB": {"L*": 84, "a*": -4, "b*": 14, "C*": 14}, "sunlight_absorbed_by_an_opaque_piece_percent": 35, "daylight_through_a_10_nm_film_percent": 27, "width_of_hyperbolic_range_eV": 0.0, "absorption_of_a_small_sphere_in_water_um2_per_um3": {"400 to 700 nm": 20, "700 to 1350 nm": 5.0}, "mean_interband_ε2_from_800_to_2500_nm": 26}, "structure": {"cell": {"a": 4.128, "b": 4.197, "c": 11.055}, "sites": [["Ca", "2a", 0, 0, 0], ["Pd", "2a", 0, 0, 0.3779], ["Ga", "2a", 0, 0, 0.604], ["Ga", "2b", 0, 0.5, 0.2503], ["Al", "2b", 0, 0.5, 0.7511]], "relaxed_in": "r²SCAN", "starting_structure": "a calculated one from the Alexandria database"}, "ground_state": {"method": "r²SCAN", "program": "dft", "energy_above_hull_meV_per_atom": 91, "magnetic_order": "none"}, "notes_on_the_results": {"notes": ["The free electrons' plasma energy is 6.05 eV (6.0 along a, 5.9 along b and 6.3 along c). With the transitions between bands, the lowest plasmon lies at 13.39 eV, where the mean ε₁ rises through zero and ε₂, with the free electrons' part, is 0.61.", "Up to 8 eV, the mean ε₂ of the transitions between bands has a local peak of 12 at 3.1 eV. It is already over 1 at 0.3 eV, the lowest energy that is looked at, so no onset is given. A clear window, in which it stays under 1 just above the plasmon, is looked for only where the plasmon lies under 5 eV.", "At 633 nm, depending on the polarisation, it reflects 66% along a, 67% along b and 64% along c, a contrast of 3 points.", "The absorption of a small sphere of it in water has no strong, clear peak between 0.5 and 5 eV, but rises to 94 μm² per μm³ by 5 eV. The sphere's plasmon needs ε₁ near −3.5 and a small ε₂.", "From 2.59 eV to 3.00 eV, ε₁ is negative for one polarisation and positive for another. But to count as hyperbolic it has to be larger in size than ε₂ in both, and no such range is 0.05 eV wide. Within that stretch it comes nearest at 2.72 eV, where ε is −4.4 + 9.3i along a, −5.2 + 9.6i along b and 2.0 + 9.6i along c."]}, "run_times": {"this_property": ["r²SCAN single point with independent-particle optics (5 atoms, 768 k-points, 384-point k-mesh for the optics, 69 bands, k·p interpolation between the k-points): 86 s on 4 vCPUs (Intel Xeon)."]}}